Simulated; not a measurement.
{"material": "amorphous Fe₆₄Si₂₀B₁₆", "nominal_atomic_percent": {"B": 16.0, "Fe": 64.0, "Si": 20.0}, "how_its_cells_were_made": "The learned potential PET-OMat-S 1.0 cooled 4 melts of about 100 atoms (starting temperature 2400 to 2600 K) at 66 to 71 K/ps, with its pressure corrected to DFT's, to 45% of their starting temperature, and then to 300 K in a few ps. VASP, in r²SCAN at one k-point, with collinear spin from a ferromagnetic start, then relaxed each glass's atoms and volume at 0 K. So fast a quench leaves more disorder than a real glass has, and the composition may really crystallise or unmix.", "cell": "Number 1 of 4. One cell's values scatter about the glass's.", "atoms_in_the_cell": {"B": 16, "Fe": 64, "Si": 20}, "structure": {"method": "A learned potential's quench, relaxed in r²SCAN by VASP.", "cubic_cell_side_angstrom": 10.293, "positions_angstrom": {"B": [[3.78, 6.85, 5.45], [3.99, 7.37, 0.43], [0.18, 3.4, 2.82], [3.85, 4.79, 2.37], [6.07, 2.55, 6.97], [0.81, 2.22, 1.68], [5.96, 3.78, 0.26], [9.46, 2.51, 6.57], [2.24, 1.63, 8.01], [7.77, 7.1, 1.26], [8.71, 0.54, 1.14], [1.1, 7.5, 8.17], [9.83, 1.77, 0.51], [0.51, 6.94, 4.2], [3.17, 7.89, 2.69], [1.78, 5.79, 7.57]], "Fe": [[10.03, 3.79, 0.74], [3.69, 4.86, 8.25], [2.93, 5.06, 6.03], [0.32, 5.43, 2.86], [7.16, 1.29, 8.42], [9.43, 3.29, 4.68], [6.72, 7.52, 7.66], [4.83, 7.8, 4.01], [3.01, 9.89, 3.1], [4.89, 5.31, 4.42], [6.92, 0.56, 2.18], [9.41, 0.26, 9.57], [9.75, 2.6, 8.69], [2.2, 8.12, 4.77], [4.03, 2.93, 0.87], [4.45, 5.24, 0.21], [1.69, 3.6, 8.1], [5.27, 9.44, 8.52], [0.58, 8.17, 10.12], [3.46, 3.39, 3.92], [9.46, 8.34, 7.88], [3.75, 2.59, 6.87], [1.32, 2.07, 6.11], [5.32, 2.96, 8.83], [1.23, 10.19, 8.6], [7.58, 1.72, 5.94], [4.8, 6.56, 2.11], [0.74, 0.09, 1.39], [9.62, 0.85, 5.05], [8.75, 8.74, 0.75], [9.3, 1.79, 2.6], [7.35, 9.58, 6.64], [0.95, 8.03, 2.42], [2.05, 3.85, 2.0], [3.84, 1.05, 9.15], [7.86, 3.71, 7.3], [9.79, 6.24, 0.85], [2.36, 6.33, 1.41], [0.05, 5.68, 8.78], [6.31, 5.26, 8.75], [3.07, 8.98, 9.68], [0.05, 4.45, 6.62], [8.45, 4.32, 2.65], [5.74, 3.83, 2.43], [1.47, 1.86, 3.61], [7.67, 2.45, 0.48], [7.15, 7.52, 5.11], [5.3, 10.08, 4.27], [2.46, 6.65, 9.42], [2.93, 7.61, 7.17], [2.6, 6.03, 3.73], [0.51, 6.82, 6.29], [6.14, 7.77, 0.13], [8.87, 7.23, 2.98], [5.42, 2.58, 4.93], [9.14, 9.68, 2.84], [5.3, 0.67, 6.62], [7.06, 5.32, 0.94], [4.69, 9.16, 1.5], [7.14, 4.39, 4.97], [8.24, 6.89, 9.46], [9.54, 8.51, 4.97], [1.57, 1.99, 10.02], [3.08, 10.22, 7.06]], "Si": [[3.39, 1.17, 4.93], [5.37, 4.52, 6.64], [9.17, 5.72, 4.8], [5.84, 0.81, 0.11], [7.36, 2.37, 3.62], [6.76, 8.53, 2.56], [1.01, 9.16, 6.51], [4.67, 7.01, 8.69], [8.46, 6.09, 7.13], [3.03, 0.68, 1.05], [7.53, 9.27, 9.09], [1.94, 4.51, 10.15], [1.34, 4.1, 4.54], [4.99, 8.54, 6.24], [7.61, 10.16, 4.4], [4.74, 1.49, 2.7], [6.8, 6.01, 3.24], [9.35, 0.51, 7.32], [0.91, 9.94, 3.92], [8.42, 4.49, 9.5]]}}, "density": {"method": "The volume that VASP's r²SCAN gave after the learned potential's quench.", "known_error": "Against 31 measured amorphous metals it was 3% high on average, and its root-mean-square error in a change was 9%.", "g_per_cm3": 6.56}}